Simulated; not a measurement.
{"material": "amorphous SiO₂/largely crystalline HfO₂ with an oxide layer of 75% W and 25% Yb", "family": "dipole layers between amorphous silica and largely crystalline hafnia", "design": {"dopant": "W", "codopant": "Yb", "share": 25}, "added_cations_1e14_per_cm2": {"W": 5.44, "Yb": 1.81}, "method": "Learned potentials made this structure. NEP89 quenched the two films, and PET-MAD relaxed them, and then, with every mass set to 25 u, melted the middle of the stack at 5000 K, held it at 3200 K for 4.5 ps, cooled it to 1400 K in 9 ps and then to 100 K, and relaxed it. r²SCAN in VASP at 420 eV (PAW, Γ point, dipole correction) then relaxed it for up to 12 steps, towards 0.12 eV/Å. Atoms tagged 0 stayed where the potentials put them, and those tagged 2 moved as one body. A threshold shift is the vacuum step of a blank, which is the same stack with a layer of HfO₂, less this stack's. The learned potential is poor for open 4f shells, so it melted Lu in place of Yb, and only the DFT relaxation tells the two apart. There Yb is trivalent, with its 4f electrons held in the core, so their levels are left out of the gap. Our DFT code has no PAW file of Eu, Gd or Yb with 4f in the core, so VASP calculated these cells. The undoped ones are our DFT code's.", "check_against_measurements": "This method missed its check: for six elements, differences between mean shifts were 0.32 V off, where 0.25 was allowed and predicting no change gives 0.44. That supports a large change's direction, and not its size. The other quantities are unchecked. No measured shift was compared for W. No measured shift was compared for Yb.", "limits": "There is no silicon channel, gate metal or fixed charge, and the layer was put at the interface by hand. The potentials have no explicit long-range electrostatics. PET-MAD's energies favour large dipoles more than r²SCAN's do, so it probably exaggerates differences between layers. The slab's free faces can set its gap. The melt's height is fixed by an assumed volume for each oxide, which the added thickness mostly repeats.", "note": "This is one small glass. Its step scatters from glass to glass by 0.6 to 1.2 V, depending on the layer, so only the mean of many is a prediction. A state's shares are of its weight inside VASP's PAW spheres, and another division would give other shares.", "zero_of_the_shifts": "The blank only adds HfO₂ to HfO₂, which should shift nothing, yet its vacuum step lies 0.26 ± 0.05 V from that of the stack with no layer, for an unknown cause. So the zero of these shifts is unsure by about that much, and those from the blank were mostly more negative than the measured ones. This layer's mean shift is negative from the blank and positive from the stack with no layer, so the calculation doesn't show which way it moves a threshold.", "threshold_shift_of_all_cells_V": {"mean": -0.183, "standard_error": 0.09, "cells": 126, "mean_from_the_stack_with_no_layer": 0.083}, "r2SCAN": {"vacuum_step_hafnia_less_silica_eV": -2.116, "slab_gap_eV": 3.342, "highest_filled_state_shares": {"O": 0.91, "Si": 0.01, "Hf": 0.0, "Yb": 0.08, "W": 0.01}, "lowest_empty_state_shares": {"O": 0.2, "Si": 0.0, "Hf": 0.04, "Yb": 0.02, "W": 0.74}, "threshold_shift_V": 0.427, "largest_force_left_eV_per_angstrom": 0.684, "dopants": {"W": {"effective_coordination_number": 4.25, "oxygen_bond_angstrom": 1.845, "share_of_its_oxygens_on_Si": 0.04, "share_of_its_oxygens_on_Hf": 0.44}, "Yb": {"effective_coordination_number": 5.59, "oxygen_bond_angstrom": 2.229, "share_of_its_oxygens_on_Si": 0.08, "share_of_its_oxygens_on_Hf": 0.25}}, "Si_O_Si_bridges": 47, "oxygens_on_one_Si": 2, "O_O_bonds": 0}, "structure_from_the_learned_potentials": {"cell_angstrom": [10.5, 10.5, 30.0], "elements": "O O O O O O O O O Si O O Si Si O Si Si Si O O O O O O O Si O O O O O Si O O O O O O O O O O Si Si Si O Si O O O Si O O O Si Si O O Si Si Si O Si O Si Si O O Si O Si Si O Hf O O O O O O O Hf Hf O O O Hf Hf O Hf O O O Hf Hf O Hf O O O Hf O O O O O O Hf O O O O Hf O O Hf O Hf Hf O O O O Hf O Hf O O O O O Hf O Hf Hf O Hf Hf O Hf O Hf O O Yb W O O O O O O O O O O O O O W W O O O W O Yb O W O W O O", "tags": "10010001001010111010110111011000110111100011001000000010111011111011000022212112122111212112221111111212121121222111112212211211122222122122212211111111111111111111111111111", "positions_angstrom": [[2.346, 2.646, 10.048], [7.977, 2.748, 6.742], [0.426, 9.484, 7.324], [2.617, 9.768, 12.329], [2.584, 2.646, 5.614], [4.185, 0.449, 6.075], [9.515, 9.741, 5.137], [1.596, 5.806, 9.729], [2.039, 4.202, 7.641], [7.746, 1.691, 7.937], [0.058, 9.893, 12.112], [6.371, 1.012, 7.48], [2.558, 1.196, 9.334], [0.568, 9.525, 5.698], [6.252, 3.86, 12.316], [5.274, 4.959, 9.551], [1.438, 5.944, 11.335], [9.56, 9.828, 8.112], [6.394, 10.015, 10.063], [1.297, 8.131, 5.2], [8.528, 6.18, 9.975], [4.059, 0.62, 9.543], [8.597, 4.931, 5.5], [8.583, 8.24, 11.696], [7.468, 1.982, 9.523], [2.261, 2.962, 11.657], [0.085, 3.268, 6.112], [7.799, 5.955, 12.46], [5.577, 5.9, 10.895], [8.351, 9.051, 7.356], [9.152, 0.88, 7.942], [5.559, 10.349, 6.733], [3.741, 2.922, 12.311], [10.425, 6.35, 11.761], [2.138, 6.81, 7.376], [1.544, 0.211, 10.126], [9.621, 9.403, 9.65], [5.875, 1.47, 11.614], [1.67, 4.44, 11.937], [9.245, 4.48, 8.084], [2.243, 1.184, 7.767], [7.773, 6.522, 7.451], [8.867, 6.67, 11.477], [3.466, 8.403, 11.918], [9.147, 3.828, 6.576], [1.614, 5.299, 5.318], [5.179, 2.91, 11.594], [8.038, 7.598, 5.115], [1.598, 0.23, 5.365], [6.657, 4.666, 8.711], [1.607, 3.85, 6.122], [4.051, 5.562, 8.634], [10.165, 6.702, 6.48], [6.602, 9.758, 5.594], [7.02, 0.884, 10.655], [1.216, 6.734, 6.041], [3.835, 8.816, 17.112], [4.496, 8.372, 13.13], [4.901, 9.72, 9.512], [2.69, 1.112, 6.197], [6.267, 5.464, 12.34], [2.483, 7.084, 11.836], [9.254, 9.616, 11.216], [4.116, 8.627, 10.415], [1.41, 0.17, 11.756], [8.066, 5.465, 8.632], [4.897, 3.488, 10.098], [8.325, 0.409, 11.46], [8.619, 6.443, 6.079], [5.19, 9.317, 7.965], [2.451, 5.576, 8.389], [8.099, 9.102, 5.745], [5.61, 3.952, 23.068], [4.14, 7.453, 24.455], [2.844, 2.206, 24.83], [7.531, 0.999, 19.023], [5.286, 9.202, 24.881], [2.031, 7.614, 19.187], [7.135, 7.312, 19.456], [8.139, 3.954, 22.878], [9.335, 5.675, 17.65], [6.726, 5.702, 23.359], [1.475, 2.205, 23.355], [1.789, 2.193, 21.188], [7.024, 5.537, 21.264], [1.25, 9.253, 17.481], [1.477, 9.204, 23.353], [0.607, 9.194, 19.587], [0.038, 2.202, 24.882], [3.368, 0.411, 20.797], [10.004, 3.885, 19.31], [2.845, 9.207, 24.828], [2.843, 5.708, 24.829], [4.14, 0.452, 24.458], [0.501, 5.709, 19.249], [4.323, 2.238, 20.924], [3.166, 3.932, 20.76], [7.298, 4.086, 19.084], [2.23, 0.109, 15.471], [4.304, 9.109, 21.027], [5.791, 8.958, 19.535], [2.89, 7.454, 22.871], [1.799, 9.253, 21.219], [5.284, 5.702, 24.881], [2.16, 0.464, 19.143], [8.094, 5.705, 24.834], [8.701, 0.313, 16.369], [5.831, 2.238, 19.459], [0.36, 3.955, 23.069], [7.029, 9.346, 21.111], [0.361, 7.455, 23.068], [0.038, 9.204, 24.881], [9.39, 7.454, 24.461], [9.571, 9.219, 21.068], [10.018, 7.525, 19.288], [5.838, 5.699, 19.602], [0.703, 1.805, 17.302], [8.528, 0.474, 20.775], [4.138, 3.952, 24.459], [8.14, 0.454, 22.876], [9.591, 2.195, 21.084], [8.096, 2.206, 24.836], [8.141, 7.453, 22.876], [0.547, 2.203, 19.562], [1.744, 5.682, 21.042], [6.727, 2.204, 23.361], [8.57, 3.141, 16.794], [7.009, 2.278, 21.157], [4.313, 5.616, 21.042], [2.889, 0.454, 22.872], [5.612, 0.454, 23.068], [9.392, 0.452, 24.459], [0.361, 0.454, 23.064], [1.475, 5.706, 23.355], [3.207, 7.372, 20.785], [5.286, 2.203, 24.885], [6.728, 9.204, 23.358], [8.519, 3.957, 20.803], [5.614, 7.453, 23.067], [9.39, 3.953, 24.462], [8.095, 9.206, 24.833], [8.567, 7.447, 20.801], [2.887, 3.954, 22.874], [0.037, 5.704, 24.883], [4.153, 9.534, 14.832], [5.595, 6.066, 15.579], [9.574, 5.698, 20.929], [1.988, 3.819, 19.09], [10.063, 0.43, 19.336], [6.75, 2.434, 14.534], [5.867, 0.161, 15.873], [1.431, 1.711, 12.299], [5.811, 7.768, 15.533], [1.698, 5.931, 17.438], [4.679, 3.87, 15.68], [3.896, 6.195, 16.387], [5.46, 5.839, 13.723], [4.271, 1.208, 14.348], [6.117, 5.563, 17.476], [5.348, 2.128, 15.426], [7.216, 0.39, 17.179], [4.971, 0.383, 19.362], [7.392, 5.303, 15.525], [6.126, 2.117, 17.311], [2.407, 7.724, 17.002], [6.899, 9.256, 17.826], [3.272, 4.247, 17.325], [4.632, 7.316, 19.253], [7.961, 4.678, 17.212], [4.604, 3.981, 19.071], [2.036, 0.68, 17.121], [2.121, 7.915, 15.311], [3.394, 1.899, 17.102]]}, "structure_after_r2SCAN": {"cell_angstrom": [10.5, 10.5, 30.0], "elements": "O O O O O O O O O Si O O Si Si O Si Si Si O O O O O O O Si O O O O O Si O O O O O O O O O O Si Si Si O Si O O O Si O O O Si Si O O Si Si Si O Si O Si Si O O Si O Si Si O Hf O O O O O O O Hf Hf O O O Hf Hf O Hf O O O Hf Hf O Hf O O O Hf O O O O O O Hf O O O O Hf O O Hf O Hf Hf O O O O Hf O Hf O O O O O Hf O Hf Hf O Hf Hf O Hf O Hf O O Yb W O O O O O O O O O O O O O W W O O O W O Yb O W O W O O", "tags": "10010001001010111010110111011000110111100011001000000010111011111011000022212112122111212112221111111212121121222111112212211211122222122122212211111111111111111111111111111", "positions_angstrom": [[2.368, 2.609, 10.069], [7.977, 2.748, 6.742], [0.426, 9.484, 7.324], [2.679, 9.678, 12.285], [2.584, 2.646, 5.614], [4.185, 0.449, 6.075], [9.515, 9.741, 5.137], [1.598, 5.764, 9.735], [2.039, 4.202, 7.641], [7.746, 1.691, 7.937], [0.097, 9.858, 12.118], [6.371, 1.012, 7.48], [2.568, 1.166, 9.334], [0.568, 9.525, 5.698], [6.329, 3.776, 12.245], [5.267, 4.935, 9.532], [1.459, 5.884, 11.341], [9.56, 9.828, 8.112], [6.424, 9.975, 10.051], [1.297, 8.131, 5.2], [8.549, 6.19, 9.963], [4.065, 0.583, 9.558], [8.597, 4.931, 5.5], [8.614, 8.217, 11.71], [7.48, 1.963, 9.531], [2.296, 2.913, 11.676], [0.085, 3.268, 6.112], [7.839, 5.901, 12.423], [5.58, 5.85, 10.894], [8.351, 9.051, 7.356], [9.152, 0.88, 7.942], [5.559, 10.349, 6.733], [3.786, 2.904, 12.322], [10.454, 6.316, 11.761], [2.138, 6.81, 7.376], [1.553, 0.184, 10.129], [9.631, 9.394, 9.652], [5.871, 1.412, 11.579], [1.692, 4.388, 11.955], [9.245, 4.48, 8.084], [2.243, 1.184, 7.767], [7.773, 6.522, 7.451], [8.904, 6.653, 11.467], [3.514, 8.316, 11.873], [9.147, 3.828, 6.576], [1.614, 5.299, 5.318], [5.199, 2.861, 11.553], [8.038, 7.598, 5.115], [1.598, 0.23, 5.365], [6.657, 4.666, 8.711], [1.607, 3.85, 6.122], [4.051, 5.562, 8.634], [10.165, 6.702, 6.48], [6.602, 9.758, 5.594], [7.048, 0.842, 10.646], [1.216, 6.734, 6.041], [4.096, 8.608, 16.741], [4.599, 8.231, 13.042], [4.921, 9.692, 9.512], [2.69, 1.112, 6.197], [6.326, 5.378, 12.285], [2.531, 7.004, 11.824], [9.286, 9.594, 11.225], [4.158, 8.559, 10.379], [1.468, 0.104, 11.76], [8.066, 5.465, 8.632], [4.893, 3.458, 10.072], [8.345, 0.381, 11.474], [8.619, 6.443, 6.079], [5.19, 9.317, 7.965], [2.451, 5.576, 8.389], [8.099, 9.102, 5.745], [6.066, 3.654, 22.934], [4.597, 7.154, 24.322], [3.301, 1.907, 24.696], [7.945, 0.681, 18.915], [5.743, 8.904, 24.747], [2.49, 7.394, 19.031], [7.56, 7.041, 19.395], [8.596, 3.655, 22.744], [9.712, 5.421, 17.583], [7.183, 5.404, 23.225], [1.932, 1.907, 23.222], [2.237, 1.887, 21.095], [7.442, 5.21, 21.14], [1.608, 9.034, 17.42], [1.934, 8.906, 23.219], [1.033, 8.912, 19.483], [0.495, 1.904, 24.748], [3.809, 0.132, 20.674], [10.416, 3.562, 19.199], [3.302, 8.909, 24.694], [3.3, 5.41, 24.695], [4.597, 0.154, 24.324], [0.899, 5.357, 19.173], [4.762, 1.954, 20.787], [3.612, 3.638, 20.643], [7.711, 3.798, 18.948], [2.576, -0.143, 15.305], [4.742, 8.825, 20.919], [6.233, 8.68, 19.468], [3.347, 7.156, 22.737], [2.244, 8.943, 21.103], [5.742, 5.403, 24.747], [2.594, 0.208, 19.062], [8.551, 5.407, 24.701], [9.148, -0.034, 16.303], [6.255, 1.954, 19.337], [0.816, 3.656, 22.935], [7.478, 9.071, 21.018], [0.818, 7.156, 22.934], [0.495, 8.906, 24.747], [9.848, 7.155, 24.327], [10.006, 8.934, 20.956], [10.492, 7.211, 19.224], [6.25, 5.428, 19.492], [1.112, 1.529, 17.234], [8.973, 0.188, 20.658], [4.596, 3.653, 24.325], [8.597, 0.156, 22.742], [10.023, 1.902, 20.973], [8.553, 1.907, 24.702], [8.598, 7.154, 22.743], [0.99, 1.891, 19.468], [2.18, 5.406, 20.91], [7.184, 1.906, 23.227], [8.965, 2.928, 16.594], [7.444, 1.986, 21.026], [4.727, 5.345, 20.906], [3.346, 0.156, 22.738], [6.069, 0.156, 22.935], [9.849, 0.154, 24.326], [0.818, 0.156, 22.931], [1.932, 5.407, 23.221], [3.634, 7.103, 20.65], [5.743, 1.904, 24.752], [7.185, 8.905, 23.224], [8.932, 3.651, 20.672], [6.071, 7.154, 22.934], [9.847, 3.655, 24.328], [8.552, 8.908, 24.7], [9.028, 7.156, 20.689], [3.344, 3.656, 22.74], [0.494, 5.406, 24.749], [4.595, 9.431, 14.715], [5.922, 5.877, 15.528], [9.982, 5.381, 20.821], [2.409, 3.465, 19.027], [10.485, 0.138, 19.241], [7.168, 2.301, 14.398], [6.351, -0.046, 15.674], [1.516, 1.637, 12.332], [6.166, 7.585, 15.444], [2.082, 5.544, 17.462], [5.119, 3.665, 15.669], [4.227, 5.976, 16.389], [5.56, 5.692, 13.708], [4.669, 1.079, 14.231], [6.512, 5.361, 17.411], [5.787, 1.939, 15.326], [7.63, 0.074, 17.066], [5.401, 0.092, 19.252], [7.718, 5.139, 15.406], [6.563, 1.828, 17.217], [2.732, 7.384, 16.928], [7.228, 8.941, 17.683], [3.61, 3.913, 17.234], [5.064, 7.068, 19.137], [8.334, 4.447, 17.079], [5.019, 3.702, 18.956], [2.415, 0.359, 16.986], [1.983, 7.381, 15.38], [3.807, 1.586, 16.99]]}, "run_times": ["melt and quench of 2 cells with the learned potential PET-MAD, 64 runs (173 atoms): 2,274 to 6,916 s each on 4 vCPUs (AMD EPYC, Intel Xeon).", "r²SCAN relaxation in VASP, 128 runs (173 atoms): 1,358 to 14,206 s each on 16 vCPUs (AMD EPYC, Intel Xeon).", "HSE06 single point in VASP, 4 runs (173 atoms): 2,264 to 3,886 s each on 16 vCPUs (AMD EPYC, Intel Xeon)."]}